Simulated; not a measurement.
{"material": "amorphous SiO₂/largely crystalline HfO₂ with an oxide layer of 75% Pm and 25% Pb", "family": "dipole layers between amorphous silica and largely crystalline hafnia", "design": {"dopant": "Pm", "codopant": "Pb", "share": 25}, "added_cations_1e14_per_cm2": {"Pb": 1.81, "Pm": 5.44}, "method": "Learned potentials made this structure. NEP89 quenched the two films, and PET-MAD relaxed them, and then, with every mass set to 25 u, melted the middle of the stack at 5000 K, held it at 3200 K for 4.5 ps, cooled it to 1400 K in 9 ps and then to 100 K, and relaxed it. r²SCAN in our DFT code at 500 eV (PAW, Γ point, dipole correction) then relaxed it for up to 12 steps, towards 0.12 eV/Å. Atoms tagged 0 stayed where the potentials put them, and those tagged 2 moved as one body. The undoped stacks' and crystalline oxides' values were calculated beforehand in our DFT code, with the same PAW files. A threshold shift is the vacuum step of a blank, which is the same stack with a layer of HfO₂, less this stack's. The learned potential is poor for open 4f shells, so it melted La in place of Pm, and only the DFT relaxation tells the two apart. There Pm is trivalent, with its 4f electrons held in the core, so their levels are left out of the gap.", "check_against_measurements": "This method missed its check: for six elements, differences between mean shifts were 0.32 V off, where 0.25 was allowed and predicting no change gives 0.44. That supports a large change's direction, and not its size. The other quantities are unchecked. No measured shift was compared for Pb. No measured shift was compared for Pm.", "limits": "There is no silicon channel, gate metal or fixed charge, and the layer was put at the interface by hand. The potentials have no explicit long-range electrostatics. PET-MAD's energies favour large dipoles more than r²SCAN's do, so it probably exaggerates differences between layers. The slab's free faces can set its gap. The melt's height is fixed by an assumed volume for each oxide, which the added thickness mostly repeats.", "note": "This is one small glass. Its step scatters from glass to glass by 0.6 to 1.2 V, depending on the layer, so only the mean of many is a prediction. A state's shares are as our DFT code divides it among the atoms, and another division would give other shares.", "caution": "Some of these results are doubtful; see the notes after them.", "zero_of_the_shifts": "The blank only adds HfO₂ to HfO₂, which should shift nothing, yet its vacuum step lies 0.26 ± 0.05 V from that of the stack with no layer, for an unknown cause. So the zero of these shifts is unsure by about that much, and those from the blank were mostly more negative than the measured ones.", "threshold_shift_of_all_cells_V": {"mean": -0.621, "standard_error": 0.069, "cells": 128, "mean_from_the_stack_with_no_layer": -0.356}, "r2SCAN": {"vacuum_step_hafnia_less_silica_eV": 0.701, "slab_gap_eV": 3.716, "highest_filled_state_shares": {"Si": 0.0, "O": 0.95, "Hf": 0.04, "Pb": 0.0, "Pm": 0.0}, "lowest_empty_state_shares": {"Si": 0.19, "O": 0.71, "Hf": 0.0, "Pb": 0.04, "Pm": 0.06}, "threshold_shift_V": -3.006, "largest_force_left_eV_per_angstrom": 1.921, "dopants": {"Pb": {"effective_coordination_number": 4.18, "oxygen_bond_angstrom": 2.338, "share_of_its_oxygens_on_Si": 1.0, "share_of_its_oxygens_on_Hf": 0.14}, "Pm": {"effective_coordination_number": 5.4, "oxygen_bond_angstrom": 2.346, "share_of_its_oxygens_on_Si": 0.5, "share_of_its_oxygens_on_Hf": 0.54}}, "Si_O_Si_bridges": 39, "oxygens_on_one_Si": 18, "O_O_bonds": 0}, "structure_from_the_learned_potentials": {"cell_angstrom": [10.5, 10.5, 29.0], "elements": "Si O Si Si Si O O Si O O Si O O O O O Si O Si O O O O Si O Si Si O O O O Si O O O Si Si Si O O O Si Si Si Si O Si O O O O O O Si O O Si O O O O O O O O O Si O O Si O O Hf Hf O O O O Hf O Hf O O O O O O O Hf O O O O Hf Hf O O O Hf Hf O O Hf Hf O O O Hf O O O O O O O Hf Hf O Hf O O O O O O O O Hf O Hf O Hf Hf O O Hf O Hf O Hf O Hf Hf O Pb Pm O O O O O Pm O Pb O Pm Pm O Pm Pm O O O", "tags": "0001010000011000011101010110001101000011101101101010110000110100111010112122212111221112112122221221222122112211222122111122111212112112212211111111111111111111111", "positions_angstrom": [[4.517, 4.554, 6.039], [3.075, 4.313, 6.732], [4.161, 9.939, 6.056], [9.386, 4.78, 11.37], [8.043, 7.101, 6.122], [4.064, 0.8, 10.154], [4.951, 3.144, 5.382], [3.866, 0.668, 8.537], [1.1, 3.578, 8.399], [8.564, 9.489, 8.487], [5.426, 1.963, 6.399], [8.877, 9.842, 11.196], [9.68, 1.454, 12.582], [9.339, 2.092, 8.127], [1.422, 2.11, 6.292], [8.844, 5.83, 5.525], [1.598, 0.598, 6.872], [0.282, 5.391, 11.793], [3.946, 0.633, 11.875], [8.75, 3.984, 12.653], [9.036, 8.365, 6.184], [2.508, 3.087, 13.93], [6.899, 2.22, 6.965], [8.908, 4.75, 16.446], [2.257, 0.732, 8.351], [6.962, 6.701, 10.628], [5.816, 7.237, 13.442], [7.51, 6.721, 7.619], [4.508, 1.939, 7.753], [8.569, 0.456, 6.23], [1.01, 0.497, 14.871], [1.62, 10.001, 13.754], [5.689, 4.797, 7.146], [3.574, 4.594, 11.892], [2.621, 10.382, 5.837], [6.006, 6.187, 7.918], [9.541, 4.578, 6.241], [8.461, 1.982, 6.746], [8.339, 5.837, 10.714], [5.954, 5.969, 9.522], [2.38, 8.787, 14.564], [9.264, 9.726, 7.02], [3.811, 3.567, 13.107], [3.068, 7.295, 14.471], [1.624, 3.633, 6.846], [2.581, 0.215, 12.608], [9.517, 10.305, 12.618], [5.227, 0.574, 5.584], [7.115, 8.237, 10.199], [0.638, 4.596, 5.981], [8.121, 2.217, 14.628], [5.017, 7.252, 7.197], [0.417, 9.468, 12.782], [7.856, 9.674, 9.94], [9.304, 4.631, 7.874], [4.519, 5.859, 5.048], [5.155, 7.275, 5.571], [0.322, 10.137, 7.065], [9.033, 5.222, 18.053], [6.908, 0.467, 9.776], [6.736, 7.377, 5.187], [9.279, 5.89, 15.401], [4.384, 8.617, 5.149], [4.37, 9.854, 7.695], [1.963, 6.35, 13.765], [9.561, 3.558, 10.278], [8.438, 2.423, 13.066], [8.979, 3.137, 5.724], [4.972, 3.98, 14.165], [10.008, 3.449, 8.759], [6.26, 6.544, 12.048], [7.099, 1.967, 12.299], [3.726, 2.98, 22.432], [2.015, 6.616, 19.78], [8.969, 1.569, 21.947], [3.728, 1.608, 23.906], [1.978, 4.098, 22.13], [1.622, 0.085, 17.933], [0.227, 2.984, 22.427], [7.243, 2.72, 20.325], [5.441, 1.247, 19.811], [3.791, 5.477, 20.002], [5.474, 1.57, 21.946], [3.724, 6.868, 23.877], [1.934, 5.138, 18.316], [0.181, 7.96, 20.309], [7.292, 0.194, 20.05], [1.981, 9.355, 22.118], [5.475, 6.724, 19.723], [4.283, 0.31, 15.69], [7.226, 4.429, 23.951], [0.136, 5.47, 20.001], [3.723, 4.426, 23.952], [0.229, 8.238, 22.398], [5.474, 5.576, 23.516], [8.974, 4.095, 22.135], [1.955, 2.652, 18.258], [3.732, 9.664, 23.936], [8.979, 0.314, 23.524], [0.259, 9.234, 18.724], [5.474, 4.096, 22.14], [0.228, 4.428, 23.945], [7.229, 8.235, 22.402], [3.686, 4.001, 18.63], [0.225, 6.868, 23.87], [5.472, 6.823, 21.924], [3.652, 2.705, 20.282], [8.95, 6.65, 19.768], [5.483, 9.353, 22.121], [1.978, 6.828, 21.92], [7.316, 4.292, 16.47], [3.78, 3.848, 16.565], [7.223, 1.61, 23.908], [0.23, 9.666, 23.936], [0.228, 1.609, 23.897], [8.98, 1.329, 19.887], [3.73, 8.236, 22.4], [7.223, 6.868, 23.879], [7.121, 3.91, 18.639], [3.778, 7.938, 20.163], [3.803, 6.696, 15.775], [3.661, 0.208, 19.747], [8.97, 6.824, 21.921], [7.233, 9.665, 23.941], [7.223, 5.468, 19.908], [5.459, 2.748, 18.45], [0.274, 0.164, 20.185], [1.978, 5.576, 23.509], [9.054, 7.989, 18.185], [7.223, 2.982, 22.433], [0.212, 2.734, 20.238], [5.214, 5.077, 15.904], [8.976, 5.576, 23.511], [4.211, 7.417, 13.293], [7.273, 8.0, 20.232], [5.481, 0.314, 23.525], [1.982, 1.572, 21.945], [0.277, 3.981, 18.613], [8.978, 9.353, 22.119], [1.982, 0.314, 23.522], [9.166, 0.027, 18.235], [1.987, 1.276, 19.791], [7.271, 9.361, 18.455], [5.412, 5.258, 18.04], [2.39, 6.348, 11.491], [6.129, 2.357, 10.422], [5.176, 10.277, 12.309], [1.774, 7.922, 18.264], [6.569, 8.607, 13.772], [5.813, 7.912, 18.1], [7.555, 9.819, 16.368], [8.237, 7.972, 15.276], [6.342, 6.354, 14.706], [0.642, 4.547, 14.108], [8.83, 2.636, 18.333], [2.731, 1.829, 16.001], [3.783, 9.235, 17.768], [4.324, 2.207, 12.223], [9.398, 1.117, 16.157], [6.159, 0.343, 14.354], [10.154, 3.642, 16.448], [8.733, 10.0, 13.993], [5.668, 0.049, 18.188]]}, "structure_after_r2SCAN": {"cell_angstrom": [10.5, 10.5, 29.0], "elements": "Si O Si Si Si O O Si O O Si O O O O O Si O Si O O O O Si O Si Si O O O O Si O O O Si Si Si O O O Si Si Si Si O Si O O O O O O Si O O Si O O O O O O O O O Si O O Si O O Hf Hf O O O O Hf O Hf O O O O O O O Hf O O O O Hf Hf O O O Hf Hf O O Hf Hf O O O Hf O O O O O O O Hf Hf O Hf O O O O O O O O Hf O Hf O Hf Hf O O Hf O Hf O Hf O Hf Hf O Pb Pm O O O O O Pm O Pb O Pm Pm O Pm Pm O O O", "tags": "0001010000011000011101010110001101000011101101101010110000110100111010112122212111221112112122221221222122112211222122111122111212112112212211111111111111111111111", "positions_angstrom": [[4.517, 4.554, 6.039], [3.075, 4.313, 6.732], [4.161, 9.939, 6.056], [9.428, 5.005, 11.342], [8.043, 7.101, 6.122], [4.056, 0.794, 10.118], [4.951, 3.144, 5.382], [3.866, 0.668, 8.537], [1.1, 3.578, 8.399], [8.564, 9.489, 8.487], [5.426, 1.963, 6.399], [8.857, 9.888, 11.156], [9.4, 1.67, 12.305], [9.339, 2.092, 8.127], [1.422, 2.11, 6.292], [8.844, 5.83, 5.525], [1.598, 0.598, 6.872], [0.22, 5.838, 11.629], [4.032, 1.249, 11.73], [9.143, 4.235, 12.729], [9.036, 8.365, 6.184], [2.472, 3.521, 13.53], [6.899, 2.22, 6.965], [8.781, 5.157, 15.861], [2.257, 0.732, 8.351], [6.869, 6.804, 10.65], [5.803, 7.935, 13.227], [7.51, 6.721, 7.619], [4.508, 1.939, 7.753], [8.569, 0.456, 6.23], [0.903, 1.109, 14.517], [1.624, 10.53, 13.558], [5.689, 4.797, 7.146], [3.239, 5.28, 11.595], [2.621, 10.382, 5.837], [6.006, 6.187, 7.918], [9.541, 4.578, 6.241], [8.461, 1.982, 6.746], [8.233, 5.951, 10.822], [5.933, 6.018, 9.518], [2.167, 9.298, 14.503], [9.264, 9.726, 7.02], [3.666, 4.134, 12.619], [2.99, 7.949, 14.04], [1.624, 3.633, 6.846], [2.932, 0.644, 12.722], [9.587, 10.558, 12.428], [5.227, 0.574, 5.584], [7.083, 8.304, 10.132], [0.638, 4.596, 5.981], [7.743, 2.311, 14.187], [5.017, 7.252, 7.197], [0.66, 10.124, 12.283], [7.83, 9.73, 9.911], [9.304, 4.631, 7.874], [4.519, 5.859, 5.048], [5.155, 7.275, 5.571], [0.322, 10.137, 7.065], [8.919, 5.685, 17.462], [6.918, 0.517, 9.654], [6.736, 7.377, 5.187], [9.196, 6.337, 14.865], [4.384, 8.617, 5.149], [4.37, 9.854, 7.695], [1.93, 7.218, 13.12], [9.699, 3.774, 10.276], [8.357, 2.833, 12.76], [8.979, 3.137, 5.724], [4.893, 4.567, 13.607], [10.008, 3.449, 8.759], [6.059, 6.888, 12.009], [7.291, 3.211, 11.633], [3.606, 3.515, 21.908], [1.893, 7.142, 19.256], [8.85, 2.104, 21.423], [3.608, 2.143, 23.383], [1.859, 4.633, 21.606], [1.495, 0.633, 17.456], [0.108, 3.519, 21.904], [7.12, 3.259, 19.793], [5.334, 1.815, 19.315], [3.667, 6.014, 19.473], [5.355, 2.105, 21.422], [3.604, 7.403, 23.354], [1.801, 5.663, 17.791], [0.048, 8.475, 19.777], [7.184, 0.73, 19.584], [1.861, 9.89, 21.594], [5.342, 7.243, 19.195], [4.049, 0.787, 15.473], [7.107, 4.964, 23.427], [-0.009, 5.98, 19.459], [3.603, 4.961, 23.429], [0.11, 8.773, 21.875], [5.355, 6.111, 22.992], [8.855, 4.63, 21.612], [1.825, 3.184, 17.733], [3.613, 10.199, 23.413], [8.86, 0.849, 23.0], [0.152, 9.767, 18.223], [5.355, 4.631, 21.617], [0.109, 4.964, 23.421], [7.11, 8.77, 21.879], [3.571, 4.531, 18.112], [0.106, 7.403, 23.346], [5.352, 7.358, 21.4], [3.532, 3.247, 19.757], [8.828, 7.161, 19.237], [5.364, 9.888, 21.598], [1.859, 7.363, 21.396], [7.194, 4.709, 15.896], [3.665, 4.312, 16.067], [7.104, 2.145, 23.384], [0.111, 10.201, 23.413], [0.109, 2.144, 23.374], [8.867, 1.855, 19.378], [3.611, 8.771, 21.876], [7.104, 7.404, 23.355], [7.005, 4.431, 18.096], [3.648, 8.477, 19.639], [3.562, 7.013, 15.199], [3.54, 0.763, 19.261], [8.851, 7.36, 21.397], [7.113, 10.2, 23.418], [7.122, 5.998, 19.356], [5.348, 3.269, 17.92], [0.159, 0.678, 19.701], [1.858, 6.111, 22.985], [8.927, 8.481, 17.615], [7.104, 3.517, 21.91], [0.096, 3.261, 19.708], [5.072, 5.55, 15.374], [8.856, 6.111, 22.987], [4.271, 8.443, 13.141], [7.169, 8.522, 19.706], [5.362, 0.849, 23.002], [1.863, 2.107, 21.421], [0.148, 4.495, 18.087], [8.859, 9.888, 21.595], [1.862, 0.849, 22.999], [9.064, 0.536, 17.746], [1.852, 1.814, 19.286], [7.12, 9.892, 18.027], [5.305, 5.775, 17.52], [2.083, 6.925, 10.939], [6.031, 2.397, 10.15], [5.563, 11.487, 12.128], [1.663, 8.46, 17.758], [6.739, 9.218, 13.365], [5.636, 8.478, 17.613], [7.463, 10.338, 15.974], [8.174, 8.373, 15.085], [6.205, 7.13, 14.593], [0.859, 5.296, 13.939], [8.709, 3.132, 17.809], [2.564, 2.371, 15.592], [3.612, 9.828, 17.439], [4.053, 2.864, 11.557], [9.32, 1.52, 15.674], [5.967, 0.718, 14.384], [9.977, 3.999, 15.836], [9.192, 10.109, 13.933], [5.569, 0.591, 17.718]]}, "notes_on_the_results": {"known_limit": "Where our DFT code holds a lanthanide's 4f shell in the core, it uses pslibrary's PAW files with an added f projector. That projector was set by agreement with VASP, so a repeat in VASP isn't wholly independent. "}, "run_times": ["melt and quench of 2 cells with the learned potential PET-MAD, 64 runs (163 atoms): 2,333 to 4,987 s each on 4 vCPUs (AMD EPYC, Intel Xeon).", "r²SCAN relaxation in our DFT code, 128 runs (163 atoms): 156 to 1,598 s each on 16 vCPUs (AMD EPYC, Intel Xeon).", "HSE06 single point in our DFT code, 4 runs (163 atoms): 1,265 to 1,348 s each on 16 vCPUs (AMD EPYC, Intel Xeon)."]}